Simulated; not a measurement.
{"material": "amorphous SiO₂/largely crystalline HfO₂ with an oxide layer of 50% Ga and 50% Gd", "family": "dipole layers between amorphous silica and largely crystalline hafnia", "design": {"dopant": "Ga", "codopant": "Gd", "share": 50}, "added_cations_1e14_per_cm2": {"Ga": 3.63, "Gd": 3.63}, "method": "Learned potentials made this structure. NEP89 quenched the two films, and PET-MAD relaxed them, and then, with every mass set to 25 u, melted the middle of the stack at 5000 K, held it at 3200 K for 4.5 ps, cooled it to 1400 K in 9 ps and then to 100 K, and relaxed it. r²SCAN in VASP at 420 eV (PAW, Γ point, dipole correction) then relaxed it for up to 12 steps, towards 0.12 eV/Å. Atoms tagged 0 stayed where the potentials put them, and those tagged 2 moved as one body. A threshold shift is the vacuum step of a blank, which is the same stack with a layer of HfO₂, less this stack's. The learned potential is poor for open 4f shells, so it melted Y in place of Gd, and only the DFT relaxation tells the two apart. There Gd is trivalent, with its 4f electrons held in the core, so their levels are left out of the gap. Our DFT code has no PAW file of Eu, Gd or Yb with 4f in the core, so VASP calculated these cells. The undoped ones are our DFT code's.", "check_against_measurements": "This method missed its check: for six elements, differences between mean shifts were 0.32 V off, where 0.25 was allowed and predicting no change gives 0.44. That supports a large change's direction, and not its size. The other quantities are unchecked. No measured shift was compared for Ga. Measured with Gd alone, in other stacks: about −0.35 V from a cap of unknown dose, though +0.11 V without the gate's silicon overlayer (Caraveo-Frescas et al., Applied Physics Letters, 2012).", "limits": "There is no silicon channel, gate metal or fixed charge, and the layer was put at the interface by hand. The potentials have no explicit long-range electrostatics. PET-MAD's energies favour large dipoles more than r²SCAN's do, so it probably exaggerates differences between layers. The slab's free faces can set its gap. The melt's height is fixed by an assumed volume for each oxide, which the added thickness mostly repeats.", "note": "This is one small glass. Its step scatters from glass to glass by 0.6 to 1.2 V, depending on the layer, so only the mean of many is a prediction. A state's shares are of its weight inside VASP's PAW spheres, and another division would give other shares.", "zero_of_the_shifts": "The blank only adds HfO₂ to HfO₂, which should shift nothing, yet its vacuum step lies 0.26 ± 0.05 V from that of the stack with no layer, for an unknown cause. So the zero of these shifts is unsure by about that much, and those from the blank were mostly more negative than the measured ones. This layer's mean shift is negative from the blank and positive from the stack with no layer, so the calculation doesn't show which way it moves a threshold.", "threshold_shift_of_all_cells_V": {"mean": -0.247, "standard_error": 0.072, "cells": 127, "mean_from_the_stack_with_no_layer": 0.017}, "r2SCAN": {"vacuum_step_hafnia_less_silica_eV": -1.978, "slab_gap_eV": 3.885, "highest_filled_state_shares": {"O": 0.93, "Si": 0.0, "Hf": 0.06, "Ga": 0.0, "Gd": 0.01}, "lowest_empty_state_shares": {"O": 0.19, "Si": 0.0, "Hf": 0.81, "Ga": 0.0, "Gd": 0.0}, "threshold_shift_V": 0.888, "largest_force_left_eV_per_angstrom": 0.074, "dopants": {"Ga": {"effective_coordination_number": 3.8, "oxygen_bond_angstrom": 1.835, "share_of_its_oxygens_on_Si": 0.69, "share_of_its_oxygens_on_Hf": 0.31}, "Gd": {"effective_coordination_number": 6.03, "oxygen_bond_angstrom": 2.321, "share_of_its_oxygens_on_Si": 0.24, "share_of_its_oxygens_on_Hf": 0.76}}, "Si_O_Si_bridges": 42, "oxygens_on_one_Si": 12, "O_O_bonds": 0}, "structure_from_the_learned_potentials": {"cell_angstrom": [10.5, 10.5, 29.0], "elements": "O O O Si O O Si Si O O O O O O Si O O Si Si O O O Si O O Si Si Si Si O O O Si Si O O O O O O O O O Si O Si O O O O O O Si Si Si O Si O Si O Si O O Si O Si Si O O O O O O O Hf Hf O O O Hf O O O Hf O Hf Hf O O O O Hf O Hf O O Hf O Hf O Hf O O Hf O Hf O O O O O O Hf O O O O Hf Hf Hf O O O O O Hf O Hf O O O Hf Hf Hf O O Hf O Hf O O O O O O O O Ga Gd O Ga O O Gd Gd O O Gd Ga O O Ga O O", "tags": "01010100010011000111100111110000001010000111001100110011100000001111001121211112211112222111111121111222212212222111221122211112121121122122112111111111111111111111", "positions_angstrom": [[1.491, 1.993, 8.754], [2.187, 4.053, 10.219], [9.067, 2.102, 5.248], [6.58, 8.921, 10.558], [9.126, 8.83, 7.406], [2.864, 4.327, 14.222], [10.117, 4.784, 8.13], [3.852, 3.66, 6.417], [1.049, 8.034, 7.472], [5.164, 8.383, 10.102], [8.272, 7.332, 5.405], [5.706, 0.946, 7.975], [7.521, 1.708, 10.037], [0.309, 10.194, 8.779], [5.2, 6.271, 7.032], [8.322, 10.027, 5.21], [3.523, 3.583, 7.977], [0.753, 0.91, 9.692], [4.341, 4.852, 13.689], [1.168, 6.003, 11.662], [9.022, 10.059, 11.217], [2.605, 4.09, 5.505], [10.39, 8.672, 8.408], [1.736, 0.434, 10.892], [9.801, 7.866, 12.451], [8.681, 1.137, 11.055], [5.17, 10.014, 12.961], [0.833, 4.646, 10.896], [1.323, 4.971, 5.879], [8.034, 4.657, 5.602], [4.728, 7.453, 6.026], [4.507, 6.543, 8.479], [7.152, 0.854, 8.726], [3.943, 8.838, 6.322], [2.765, 7.611, 10.174], [4.949, 4.838, 6.327], [10.176, 4.725, 9.748], [9.481, 3.463, 7.426], [6.614, 1.457, 5.529], [8.233, 0.871, 7.507], [0.058, 4.29, 5.14], [7.104, 9.856, 9.354], [3.202, 8.052, 15.957], [3.953, 7.901, 9.154], [1.112, 4.947, 7.507], [1.286, 8.006, 5.86], [10.041, 1.725, 10.409], [3.737, 1.897, 10.069], [4.82, 10.1, 5.895], [6.773, 6.34, 7.293], [0.483, 3.649, 12.178], [10.088, 7.962, 9.808], [9.26, 3.594, 5.809], [5.319, 1.043, 6.385], [2.77, 2.904, 9.216], [8.206, 8.64, 16.354], [3.171, 1.043, 11.352], [9.29, 6.03, 7.49], [9.034, 8.709, 5.781], [0.013, 8.662, 5.132], [8.076, 6.075, 6.409], [2.578, 8.879, 5.471], [1.52, 6.485, 5.382], [8.101, 0.973, 5.884], [7.72, 7.81, 10.817], [3.697, 7.589, 14.498], [9.205, 8.412, 11.104], [2.529, 7.556, 13.314], [3.565, 8.89, 7.901], [4.25, 2.17, 5.989], [4.026, 10.273, 11.853], [8.335, 1.861, 12.481], [6.957, 5.472, 23.162], [4.015, 2.48, 18.081], [4.245, 5.709, 23.262], [5.025, 9.012, 19.49], [2.169, 0.424, 16.104], [8.88, 3.664, 14.594], [0.735, 5.813, 17.577], [4.361, 1.807, 23.301], [8.269, 0.358, 23.304], [0.603, 1.886, 13.959], [6.058, 5.787, 17.462], [9.883, 8.768, 19.771], [4.18, 5.39, 12.146], [7.026, 7.4, 22.475], [1.463, 3.665, 21.693], [5.323, 7.422, 23.695], [0.042, 3.59, 23.281], [8.639, 9.933, 18.829], [1.016, 3.449, 16.418], [10.084, 4.721, 15.848], [8.608, 0.795, 15.272], [0.195, 0.468, 15.324], [8.395, 1.428, 20.907], [4.549, 6.243, 14.564], [9.619, 9.18, 23.097], [3.498, 5.257, 18.0], [5.091, 5.684, 19.156], [9.565, 3.683, 19.089], [9.676, 1.697, 19.21], [8.085, 8.158, 23.868], [8.372, 6.282, 21.331], [9.235, 5.209, 22.856], [5.752, 2.056, 21.868], [2.304, 3.587, 17.957], [2.775, 2.216, 22.22], [4.955, 5.496, 21.447], [0.667, 10.351, 19.947], [2.391, 5.122, 22.699], [3.04, 0.099, 23.461], [8.544, 9.113, 21.386], [6.447, 3.978, 21.714], [6.05, 1.158, 16.656], [3.499, 9.72, 18.229], [6.157, 3.854, 19.701], [10.318, 6.869, 23.341], [4.234, 9.036, 22.931], [7.285, 7.274, 17.644], [7.861, 0.056, 17.026], [4.692, 3.757, 23.776], [5.553, 0.117, 23.422], [8.08, 3.396, 22.76], [1.358, 1.944, 18.749], [0.922, 7.209, 20.0], [10.232, 5.505, 19.312], [1.714, 4.338, 19.792], [9.446, 1.901, 22.638], [3.149, 2.006, 12.611], [0.267, 0.452, 23.249], [9.076, 7.174, 18.753], [5.888, 2.055, 18.609], [6.889, 0.216, 21.796], [1.691, 0.108, 18.051], [3.866, 7.324, 19.586], [2.938, 7.45, 23.157], [1.748, 0.32, 21.728], [0.776, 8.765, 17.891], [1.354, 6.927, 21.95], [5.859, 8.871, 21.528], [0.364, 2.001, 21.158], [0.098, 5.228, 21.369], [0.896, 8.896, 22.064], [5.886, 0.437, 19.788], [10.192, 0.66, 17.28], [6.001, 9.08, 17.56], [5.539, 3.825, 13.985], [1.972, 3.037, 13.401], [2.461, 7.236, 17.982], [5.475, 0.648, 14.05], [2.913, 6.556, 11.626], [3.446, 9.712, 21.107], [6.433, 9.631, 12.037], [10.103, 7.699, 16.39], [6.855, 2.264, 14.541], [0.285, 6.237, 14.782], [4.677, 8.847, 14.047], [4.388, 10.141, 16.126], [0.659, 7.567, 13.542], [7.894, 1.854, 18.169], [6.367, 7.351, 19.487], [9.682, 2.835, 13.205], [0.35, 9.072, 14.751], [8.696, 5.887, 16.629]]}, "structure_after_r2SCAN": {"cell_angstrom": [10.5, 10.5, 29.0], "elements": "O O O Si O O Si Si O O O O O O Si O O Si Si O O O Si O O Si Si Si Si O O O Si Si O O O O O O O O O Si O Si O O O O O O Si Si Si O Si O Si O Si O O Si O Si Si O O O O O O O Hf Hf O O O Hf O O O Hf O Hf Hf O O O O Hf O Hf O O Hf O Hf O Hf O O Hf O Hf O O O O O O Hf O O O O Hf Hf Hf O O O O O Hf O Hf O O O Hf Hf Hf O O Hf O Hf O O O O O O O O Ga Gd O Ga O O Gd Gd O O Gd Ga O O Ga O O", "tags": "01010100010011000111100111110000001010000111001100110011100000001111001121211112211112222111111121111222212212222111221122211112121121122122112111111111111111111111", "positions_angstrom": [[1.491, 1.993, 8.754], [2.168, 4.1, 10.198], [9.067, 2.102, 5.248], [6.559, 8.934, 10.553], [9.126, 8.83, 7.406], [2.835, 4.484, 14.138], [10.117, 4.784, 8.13], [3.852, 3.66, 6.417], [1.049, 8.034, 7.472], [5.141, 8.379, 10.124], [8.272, 7.332, 5.405], [5.706, 0.946, 7.975], [7.496, 1.713, 10.04], [0.309, 10.197, 8.776], [5.2, 6.271, 7.032], [8.322, 10.027, 5.21], [3.523, 3.583, 7.977], [0.74, 0.918, 9.688], [4.317, 5.013, 13.647], [1.152, 6.078, 11.638], [8.998, 10.097, 11.205], [2.605, 4.09, 5.505], [10.39, 8.672, 8.408], [1.713, 0.453, 10.901], [9.756, 7.928, 12.465], [8.674, 1.181, 11.057], [5.182, 10.099, 12.943], [0.828, 4.718, 10.876], [1.323, 4.971, 5.879], [8.034, 4.657, 5.602], [4.728, 7.453, 6.026], [4.507, 6.543, 8.479], [7.152, 0.854, 8.726], [3.943, 8.838, 6.322], [2.714, 7.674, 10.124], [4.949, 4.838, 6.327], [10.158, 4.763, 9.744], [9.481, 3.463, 7.426], [6.614, 1.457, 5.529], [8.233, 0.871, 7.507], [0.058, 4.29, 5.14], [7.091, 9.85, 9.34], [3.152, 8.237, 15.926], [3.947, 7.907, 9.147], [1.112, 4.947, 7.507], [1.286, 8.006, 5.86], [10.029, 1.749, 10.387], [3.709, 1.954, 10.112], [4.82, 10.1, 5.895], [6.773, 6.34, 7.293], [0.464, 3.727, 12.152], [10.064, 7.982, 9.814], [9.26, 3.594, 5.809], [5.319, 1.043, 6.385], [2.752, 2.932, 9.219], [8.176, 8.905, 16.38], [3.133, 1.084, 11.376], [9.29, 6.03, 7.49], [9.034, 8.709, 5.781], [0.013, 8.662, 5.132], [8.076, 6.075, 6.409], [2.578, 8.879, 5.471], [1.52, 6.485, 5.382], [8.101, 0.973, 5.884], [7.696, 7.825, 10.828], [3.67, 7.732, 14.489], [9.176, 8.448, 11.099], [2.508, 7.693, 13.298], [3.565, 8.89, 7.901], [4.25, 2.17, 5.989], [4.021, 10.33, 11.85], [8.338, 1.937, 12.47], [6.968, 5.756, 23.109], [3.997, 2.719, 18.03], [4.256, 5.993, 23.209], [5.0, 9.277, 19.467], [2.134, 0.631, 16.081], [8.854, 3.855, 14.571], [0.669, 6.06, 17.571], [4.373, 2.09, 23.248], [8.28, 0.642, 23.251], [0.558, 2.046, 13.99], [6.015, 6.052, 17.445], [9.889, 9.059, 19.706], [4.202, 5.563, 12.109], [7.038, 7.684, 22.423], [1.474, 3.949, 21.64], [5.335, 7.706, 23.642], [0.054, 3.873, 23.228], [8.647, 10.253, 18.82], [1.003, 3.718, 16.402], [10.021, 4.918, 15.848], [8.612, 0.98, 15.266], [0.172, 0.638, 15.314], [8.405, 1.709, 20.869], [4.506, 6.38, 14.562], [9.631, 9.464, 23.044], [3.481, 5.505, 18.018], [5.068, 5.948, 19.142], [9.548, 3.96, 19.086], [9.672, 1.973, 19.175], [8.097, 8.442, 23.816], [8.384, 6.566, 21.278], [9.247, 5.493, 22.803], [5.764, 2.34, 21.816], [2.291, 3.847, 17.932], [2.787, 2.5, 22.167], [4.967, 5.78, 21.394], [0.666, 10.639, 19.916], [2.402, 5.406, 22.646], [3.051, 0.382, 23.408], [8.556, 9.397, 21.334], [6.458, 4.262, 21.661], [6.055, 1.397, 16.626], [3.451, 9.936, 18.218], [6.115, 4.114, 19.666], [10.33, 7.153, 23.289], [4.246, 9.32, 22.878], [7.252, 7.521, 17.634], [7.859, 0.319, 17.019], [4.704, 4.04, 23.723], [5.564, 0.401, 23.369], [8.092, 3.68, 22.707], [1.355, 2.218, 18.714], [0.892, 7.481, 19.961], [10.182, 5.79, 19.304], [1.706, 4.609, 19.755], [9.458, 2.185, 22.585], [3.073, 2.014, 12.661], [0.279, 0.736, 23.196], [9.047, 7.463, 18.727], [5.877, 2.322, 18.557], [6.9, 0.5, 21.743], [1.67, 0.381, 18.026], [3.856, 7.588, 19.608], [2.95, 7.734, 23.104], [1.76, 0.604, 21.675], [0.716, 9.065, 17.88], [1.366, 7.211, 21.897], [5.871, 9.154, 21.475], [0.378, 2.288, 21.118], [0.11, 5.508, 21.335], [0.908, 9.18, 22.012], [5.874, 0.707, 19.728], [10.187, 0.942, 17.263], [5.95, 9.312, 17.552], [5.501, 3.979, 13.936], [1.944, 3.156, 13.383], [2.427, 7.497, 17.988], [5.486, 0.764, 14.004], [2.879, 6.679, 11.613], [3.46, 10.003, 21.065], [6.428, 9.685, 12.016], [10.071, 7.906, 16.377], [6.832, 2.43, 14.507], [0.251, 6.39, 14.778], [4.679, 8.963, 14.043], [4.365, 10.352, 16.086], [0.637, 7.722, 13.539], [7.88, 2.139, 18.14], [6.349, 7.603, 19.468], [9.643, 2.978, 13.198], [0.339, 9.259, 14.702], [8.644, 6.113, 16.624]]}, "run_times": ["melt and quench of 2 cells with the learned potential PET-MAD, 64 runs (164 atoms): 2,057 to 6,006 s each on 4 vCPUs (AMD EPYC, Intel Xeon).", "r²SCAN relaxation in VASP, 128 runs (164 atoms): 803 to 10,857 s each on 16 vCPUs (AMD EPYC, Intel Xeon).", "HSE06 single point in VASP, 4 runs (164 atoms): 1,574 to 2,315 s each on 16 vCPUs (AMD EPYC, Intel Xeon)."]}